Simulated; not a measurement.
{"formula": "Mg5CdS6", "space_group": "C2/m", "property": "point defect", "of": {"defect": "S on Cd's site"}, "method": {"name": "HSE06 supercell at one k-point, with the atoms held where r²SCAN left them after a search in PBEsol, and corrected for its size", "program": "VASP 6.6.1, with our DFT code for the band gap and the permittivities, and pydefect 0.10.1 for the correction", "known_error": "This sort of defect wasn't checked systematically, but donors' levels deeper than 0.1 eV were 0.3 eV from measured ones on average, and anion vacancies' 0.5 eV."}, "notes": ["Charges from +4 to −2 were calculated, in a supercell of 48 atoms whose images lie 9.8 Å apart. There, at one mean-value k-point, away from Γ, VASP relaxed 27 defect structures with PBEsol, and then, with r²SCAN, the best at each charge that the defect held. A relaxation stops, often at its first step in the second functional, once it is predicted to gain under 4 meV more in the first or 8 meV in the second, and that gain is counted. One that runs out of steps may have up to 50 meV left. The size correction (after Kumagai and Oba) uses a static permittivity of 16.6 to 16.9 by axis.", "VASP then ran HSE06 on six of the defect's structures and on the perfect cell, with the atoms held. Those are the states that were stable in r²SCAN or might become so, and the hybrid hasn't tested any other charge. The valence-band top is the perfect cell's highest level, moved by r²SCAN's step from its k-point to the true top, and the gap of 3.1 eV is HSE06's by our DFT code.", "Only the nearest neighbours are listed, so longer bonds may be left out.", "The remaining notes are on the crystal's structure and ground state.", "The gap in r²SCAN is typically 20 to 30% too narrow, by our tests."], "caution": "Some of these results are doubtful; see the notes after them.", "structure": {"cell": {"a": 6.436, "b": 11.143, "c": 6.434, "beta": 109.52}, "sites": [["Mg", "2a", 0, 0, 0], ["Mg", "4g", 0, 0.3349, 0], ["Mg", "4h", 0, 0.1674, 0.5], ["Cd", "2d", 0, 0.5, 0.5], ["S", "4i", 0.244, 0, 0.7561], ["S", "8j", 0.2448, 0.1704, 0.2466]], "relaxed_in": "r²SCAN", "starting_structure": "a calculated one from the Alexandria database"}, "values": {"host_band_gap_eV": 3.06, "stable_charges": [2, 1, 0, -2], "transition_levels": [{"charges": "+2/+1", "above_valence_band_eV": 0.45, "below_conduction_band_eV": 2.62}, {"charges": "+1/0", "above_valence_band_eV": 1.06, "below_conduction_band_eV": 2.0}, {"charges": "0/-2", "above_valence_band_eV": 1.29, "below_conduction_band_eV": 1.77}]}, "ground_state": {"method": "r²SCAN", "program": "our DFT code", "energy_above_hull_meV_per_atom": 26, "magnetic_order": "none"}, "notes_on_the_results": {"notes": ["As the Fermi level rises through the gap, the defect's charge goes from +2 to +1, then 0, then −2. (+2/+1) lies 0.45 eV above the valence-band top and 2.62 eV below the conduction-band bottom. (+1/0) lies 1.06 eV above the valence-band top and 2.00 eV below the conduction-band bottom. (0/−2) lies 1.29 eV above the valence-band top and 1.77 eV below the conduction-band bottom. It takes more than one electron at once (negative U), and there the charge −1 lies 0.29 eV higher.", "Counting from the valence-band top, the study from r²SCAN's energies, in the same gap, has (+2/+1) at 0.68 eV; (+1/0) at 1.24 eV; (0/−2) at 1.34 eV.", "At a charge of +2, it has 6 S at 2.42 to 2.50 Å, where Cd had 6 S at 2.68 Å. At a charge of +1, with one unpaired electron and 52% of the atoms' spin on one S, it has 4 S at 2.09 to 2.84 Å, where Cd had 6 S at 2.68 Å (of which 2 S are now 2.98 Å away), and lies 0.4 Å off the site. At a charge of 0, it has 2 S at 2.11 Å, where Cd had 6 S at 2.68 Å (of which 4 S are now 3.02 Å away), and lies 0.5 Å off the site. At a charge of −2, it has 1 S at 2.01 Å and 2 Mg at 2.44 Å, where Cd had 6 S at 2.68 Å (of which 5 S are now 3.06 to 4.51 Å away), and lies 1.8 Å off the site, and one S atom has moved 0.9 Å away from the defect's site.", "HSE06 often makes so wide a gap too narrow, by a few tenths of an eV or, in the widest, by over 2 eV, so levels may lie further from one edge or both than is given, and one just inside the true gap may be missed."]}, "run_times": {"this_property": ["Our DFT code, r²SCAN single point (12 atoms, 36 k-points): 10 s on 4 vCPUs (AMD EPYC).", "Our DFT code, HSE06 single point with band energies (12 atoms, 36 k-points, bands at 3 k-points): 44 s on 16 vCPUs (AMD EPYC).", "Our DFT code, r²SCAN single point with band energies (12 atoms, 100 k-points, bands at 4 k-points): 17 s on 4 vCPUs (AMD EPYC).", "Our DFT code, r²SCAN DFPT Γ-point phonons, permittivity and Born charges with their ground state (12 atoms, 80 k-points, further k-points of its own for the field's response): 46 s on 16 vCPUs (AMD EPYC).", "pydefect, finite-size charge corrections, 35 runs: 2 to 3 s each on 4 vCPUs (AMD EPYC), summing to 84 s.", "Its runs, timed or not, include those on the perfect crystal, and the semilocal search for the defect's structures."]}}